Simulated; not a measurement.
{"layers_of": "P", "formula": "P", "series": "Only the coverage changes.", "face": "Mo₃Si(110)", "about": "Part of a network of reactions for the thermal atomic layer deposition of Mo3Si on itself. The slab was cut from the crystal at rev-vdW-DF2's lattice (a = 4.891 Å), and is 6.7 Å thick, with its lowest 44% of atoms held and Si outermost. In rev-vdW-DF2 it had the lowest surface energy of 15 endings of 5 low-index faces that aren't polar, each in its smallest cell, at chemical potentials midway between those of the film's equilibria with its two neighbouring solids. In rev-vdW-DF2's tests of this slab with Cl, CO and an adatom, a finer k-mesh than the energies' moved an energy of adsorption by up to 0.008 eV (0.5%), a wider cell (where the site was the same) by 0.005 eV (0.3%), and more held layers by 0.05 eV (3.1%), where the percentages are of those energies' mean size.", "method": "Plane-wave PAW DFT in our DFT code. rev-vdW-DF2 made the structures and vibrations, from starts that learned potentials proposed, and r²SCAN+rVV10, optB88-vdW and RPBE are single points on those structures. optB88-vdW is close kin to rev-vdW-DF2, so their agreement shows little. RPBE has no dispersion, so it binds large fragments too weakly, to the slab and to each other. A star marks what is adsorbed. Energies are electronic, with no zero-point energy unless they say so. PET-MAD ran with D3 dispersion. The slab is Mo48Si24, with its lowest 32 atoms held, in a cell of 1.35 nm² by 22.5 Å, with a dipole correction. Its k-mesh is 2×2 shifted for structures and 3×3 shifted for energies, which are extrapolated from a Gaussian smearing of 0.2 eV. Each energy had a search for lower electronic states. rev-vdW-DF2's also tested for a magnet, and the other methods have spin only where it found one. Each layer is the lowest that was found with every copy whole and touching the slab, and with no atom of the slab over about 1.8 Å from its site. It has to repeat with the cell, so an order that doesn't fit is missed. Copies may not come within bonding distance, of about 1.25 single bonds, except by metal, Si or B atoms, or as bare P. Nothing here tests a layer against breaking up, or against a compound of the film.", "known_errors": ["Against 9 binding energies of H, O and small molecules on Ru, Rh and Ir, derived from measurements, the mean absolute error was 0.33 eV (29% of the mean size) in rev-vdW-DF2, 0.49 (43%) in r²SCAN+rVV10, 0.33 (29%) in optB88-vdW and 0.29 (25%) in RPBE. In rev-vdW-DF2, all of them were too strong. RPBE's error is mostly that of NH₃ and two alkanes, which it binds too weakly or not at all. In rev-vdW-DF2, 7 differences between them of over 0.2 eV (0.61 on average) were 25% off, and 100% had the right sign. So rev-vdW-DF2 missed our pass mark (0.2 eV and 25%, with differences under 50% off and 85% right in sign). Trends between faces are barely tested. No measured case had a halogen, a precursor or a large ligand, or was on Mo or a compound.", "Against the 7 densest layers seen in vacuum on Ru and Rh, the mean absolute error was 0.10 of a layer (17% of the mean size) in rev-vdW-DF2, 0.14 (23%) in r²SCAN+rVV10, 0.10 (17%) in optB88-vdW and 0.08 (14%) in RPBE. Ours end where one more molecule binds by under 30 kT, partly at assumed temperatures, and Cl's and Br's were 56% and 31% too dense in rev-vdW-DF2, though slow sticking may limit the measured ones. Against 2 measured falls of binding with coverage on Ru, the mean absolute error was 0.18 eV (41% of the mean size) in rev-vdW-DF2, 0.15 (34%) in r²SCAN+rVV10, 0.18 (40%) in optB88-vdW and 0.07 (16%) in RPBE. So rev-vdW-DF2 met our pass mark (20% in the layers, and 0.2 eV and 50% in the falls). No measured case was of a large ligand, or on Mo or a compound.", "For 42 random fragments and faces, a search twice as long from another seed differed by 0.010 eV a copy on average over 216 counts (4% of their mean change with coverage), and 0.24 at worst, where no atom of the slab had moved by over 0.8 Å. Where one had, it was 0.037 eV a copy on average over 69 counts (11% of their mean change with coverage), and 0.23 at worst.", "In 54 random cases with no spin in the narrower cells, VASP's r²SCAN+rVV10 gave the changes in a copy's mean energy with coverage within 0.011 eV of this program's on average (2.4% of their mean size), and 0.05 eV at worst."], "search": "At each count the learned potential PET-MAD began 64 to 128 relaxations, of ordered and random arrangements and of changes to the lowest. Another learned potential also ranked the lowest, with short anneals. DFT relaxed up to 4 of each count, and a lower one may exist.", "reaction": "PH3(g) → P* + 1.5 H2(g)", "how_to_read": "A further copy's energy is the mean for those added since the row before. Structures have z from the clean slab's highest atom. Only the last listed copy vibrates, with everything else still, and it needn't be a typical one.", "clean_face_in_rev-vdW-DF2": {"sides_Å": [[11.98, 0.0], [-3.99, 11.3]], "repeats_of_its_smallest_cell": 4, "work_function_eV": 4.7, "highest_atoms_Å": "Mo 9.42 0.62 -2.37; Mo 5.43 3.44 -2.37; Mo -2.56 9.09 -2.37; Mo 1.44 6.27 -2.37; Mo 6.55 0.79 -2.37; Mo 2.56 3.61 -2.37; Mo 6.55 9.26 -2.37; Mo -1.44 6.44 -2.37; Mo 3.99 7.77 -1.53; Mo 0.00 10.59 -1.53; Mo 7.99 4.94 -1.53; Mo 0.00 2.12 -1.53; Mo 2.00 9.18 -1.52; Mo 2.00 0.71 -1.53; Mo 5.99 6.35 -1.53; Mo 9.98 3.53 -1.53; Mo 4.45 10.52 -0.58; Mo 4.45 2.05 -0.58; Mo 8.44 7.70 -0.58; Mo 0.45 4.88 -0.58; Mo 7.53 2.18 -0.58; Mo 3.54 5.01 -0.58; Mo 7.53 10.66 -0.58; Mo -0.45 7.83 -0.58; Si 6.04 0.06 0.00; Si 2.04 2.89 0.00; Si 6.04 8.54 0.00; Si -1.95 5.71 0.00; Si 1.95 7.00 0.00; Si -2.04 9.82 0.00; Si 5.94 4.17 0.00; Si 9.94 1.35 0.00"}, "layers": [{"copies": 1, "per_nm²": 0.7, "each_further_copy_eV": {"rev-vdW-DF2": -1.32, "r²SCAN+rVV10": -1.3, "optB88-vdW": -1.25, "RPBE": -0.97, "range": "0.35 eV, 29% of their mean size (0.07 eV without RPBE)", "signs": "agree"}, "in_rev-vdW-DF2": {"copies_by_their_bonds": {"P to 2 Mo and 2 Si": 1}, "bonds_to_the_slab_Å": {"P–Mo": "2.49 to 2.50", "P–Si": "2.45 to 2.46"}, "mean_bader_charge_e": -0.66, "work_function_eV": 4.84, "largest_move_of_a_slab_atom_Å": 0.07, "the_last_copy's_wavenumbers_cm-1": "87 188 319", "structure_Å": "P 1.99 13.41 1.34"}}, {"copies": 4, "per_nm²": 3.0, "each_further_copy_eV": {"rev-vdW-DF2": -1.33, "r²SCAN+rVV10": -1.31, "optB88-vdW": -1.25, "RPBE": -0.97, "range": "0.36 eV, 30% of their mean size (0.08 eV without RPBE)", "signs": "agree"}, "mean_of_all_copies_eV": {"rev-vdW-DF2": -1.33, "r²SCAN+rVV10": -1.31, "optB88-vdW": -1.25, "RPBE": -0.97}, "in_rev-vdW-DF2": {"copies_by_their_bonds": {"P to 2 Mo and 2 Si": 4}, "bonds_to_the_slab_Å": {"P–Mo": "2.49", "P–Si": "2.46"}, "to_the_nearest_other_copy_Å": "4.89", "mean_bader_charge_e": -0.62, "work_function_eV": 5.17, "largest_move_of_a_slab_atom_Å": 0.07, "the_last_copy's_wavenumbers_cm-1": "81 183 319", "structure_Å": "P 5.99 2.12 1.35; P 5.99 10.59 1.35; P 2.00 4.94 1.35; P -2.00 7.76 1.35"}}, {"copies": 8, "per_nm²": 5.9, "each_further_copy_eV": {"rev-vdW-DF2": -0.81, "r²SCAN+rVV10": -0.76, "optB88-vdW": -0.65, "RPBE": -0.34, "range": "0.47 eV, 73% of their mean size (0.16 eV without RPBE)", "signs": "agree"}, "mean_of_all_copies_eV": {"rev-vdW-DF2": -1.07, "r²SCAN+rVV10": -1.03, "optB88-vdW": -0.95, "RPBE": -0.66}, "in_rev-vdW-DF2": {"copies_by_their_bonds": {"P to 3 Mo and 1 Si": 4, "P to 2 Mo and 2 Si": 4}, "bonds_to_the_slab_Å": {"P–Mo": "2.47 to 2.72", "P–Si": "2.23 to 2.85"}, "to_the_nearest_other_copy_Å": "2.26 to 4.27", "contacts_of_bonding_length_between_copies": {"P–P": 2}, "mean_bader_charge_e": -0.61, "work_function_eV": 5.1, "largest_move_of_a_slab_atom_Å": 0.2, "the_last_copy_is_bonded": "P to 3 Mo and 1 Si", "the_last_copy's_wavenumbers_cm-1": "221 240 288", "structure_Å": "P 4.88 6.73 0.76; P 0.69 9.68 0.76; P 0.07 6.30 1.38; P 7.99 9.29 1.41; P 8.18 0.76 1.36; P 3.55 3.43 1.46; P 3.32 0.19 0.77; P 7.05 5.98 0.77"}}, {"copies": 12, "per_nm²": 8.9, "each_further_copy_eV": {"rev-vdW-DF2": -0.83, "r²SCAN+rVV10": -0.78, "optB88-vdW": -0.63, "RPBE": -0.33, "range": "0.50 eV, 78% of their mean size (0.20 eV without RPBE)", "signs": "agree"}, "mean_of_all_copies_eV": {"rev-vdW-DF2": -0.99, "r²SCAN+rVV10": -0.95, "optB88-vdW": -0.84, "RPBE": -0.55}, "in_rev-vdW-DF2": {"copies_by_their_bonds": {"P to 3 Mo and 2 Si": 8, "P to 2 Mo and 2 Si": 4}, "bonds_to_the_slab_Å": {"P–Mo": "2.49 to 2.69", "P–Si": "2.34 to 2.86"}, "to_the_nearest_other_copy_Å": "2.25 to 3.47", "contacts_of_bonding_length_between_copies": {"P–P": 4}, "mean_bader_charge_e": -0.56, "work_function_eV": 5.01, "largest_move_of_a_slab_atom_Å": 0.21, "the_last_copy_is_bonded": "P to 3 Mo and 2 Si", "the_last_copy's_wavenumbers_cm-1": "224 252 292", "structure_Å": "P 8.66 4.04 0.76; P 4.67 6.86 0.76; P 0.68 9.69 0.76; P 0.68 1.22 0.76; P 0.00 6.35 1.45; P 7.99 9.18 1.45; P 7.99 0.71 1.45; P 4.00 3.53 1.45; P 3.32 0.20 0.76; P -0.67 3.02 0.76; P 7.31 5.84 0.76; P 3.32 8.67 0.76"}}, {"copies": 14, "per_nm²": 10.3, "each_further_copy_eV": {"rev-vdW-DF2": -0.27, "r²SCAN+rVV10": -0.2, "optB88-vdW": -0.14, "RPBE": 0.14, "range": "0.41 eV, 219% of their mean size (0.13 eV without RPBE)", "signs": "differ, but only by RPBE's"}, "mean_of_all_copies_eV": {"rev-vdW-DF2": -0.89, "r²SCAN+rVV10": -0.84, "optB88-vdW": -0.74, "RPBE": -0.45}, "in_rev-vdW-DF2": {"copies_by_their_bonds": {"P to 2 Mo and 2 Si": 6, "P to 3 Mo and 2 Si": 4, "P to 3 Mo and 1 Si": 4}, "bonds_to_the_slab_Å": {"P–Mo": "2.46 to 2.82", "P–Si": "2.32 to 2.83"}, "to_the_nearest_other_copy_Å": "2.27 to 3.46", "contacts_of_bonding_length_between_copies": {"P–P": 11}, "mean_bader_charge_e": -0.53, "work_function_eV": 4.88, "largest_move_of_a_slab_atom_Å": 0.22, "the_last_copy_is_bonded": "P to 2 Mo and 2 Si", "the_last_copy's_wavenumbers_cm-1": "153 193 310", "structure_Å": "P 8.60 4.03 0.80; P 4.67 6.86 0.78; P 0.71 9.69 0.80; P 0.80 1.25 0.82; P 0.19 6.26 1.48; P 7.98 9.18 1.47; P 7.80 0.80 1.48; P 3.99 3.53 1.45; P 3.32 0.20 0.78; P -0.62 3.03 0.80; P 7.19 5.80 0.82; P 3.28 8.67 0.80; P -1.84 7.46 1.57; P 5.83 10.89 1.57"}}, {"copies": 16, "per_nm²": 11.8, "each_further_copy_eV": {"rev-vdW-DF2": -0.02, "r²SCAN+rVV10": 0.07, "optB88-vdW": 0.17, "RPBE": 0.4, "range": "0.42 eV, 255% of their mean size (0.19 eV without RPBE)", "signs": "too near zero to tell"}, "mean_of_all_copies_eV": {"rev-vdW-DF2": -0.78, "r²SCAN+rVV10": -0.73, "optB88-vdW": -0.63, "RPBE": -0.34}, "in_rev-vdW-DF2": {"copies_by_their_bonds": {"P to 2 Mo and 2 Si": 8, "P to 3 Mo and 1 Si": 8}, "bonds_to_the_slab_Å": {"P–Mo": "2.51 to 2.76", "P–Si": "2.28 to 2.59"}, "to_the_nearest_other_copy_Å": "2.30 to 2.38", "contacts_of_bonding_length_between_copies": {"P–P": 16}, "mean_bader_charge_e": -0.49, "work_function_eV": 4.74, "largest_move_of_a_slab_atom_Å": 0.13, "the_last_copy_is_bonded": "P to 3 Mo and 1 Si", "the_last_copy's_wavenumbers_cm-1": "214 230 300", "structure_Å": "P 8.00 0.70 1.51; P 4.01 3.52 1.50; P 0.01 6.35 1.51; P 8.00 9.17 1.50; P 4.73 6.89 0.84; P 0.74 9.71 0.84; P 0.74 1.24 0.84; P 8.73 4.06 0.84; P -1.95 7.69 1.51; P 6.03 10.51 1.51; P 6.03 2.04 1.51; P 2.04 4.86 1.51; P 7.24 5.81 0.85; P 3.25 8.64 0.85; P 3.25 0.17 0.85; P -0.75 2.99 0.85"}}, {"copies": 18, "per_nm²": 13.3, "each_further_copy_eV": {"rev-vdW-DF2": 0.26, "r²SCAN+rVV10": 0.48, "optB88-vdW": 0.18, "RPBE": 0.68, "range": "0.50 eV, 125% of their mean size (0.30 eV without RPBE)", "signs": "agree"}, "mean_of_all_copies_eV": {"rev-vdW-DF2": -0.66, "r²SCAN+rVV10": -0.59, "optB88-vdW": -0.54, "RPBE": -0.23}, "in_rev-vdW-DF2": {"copies_by_their_bonds": {"P to 2 Mo and 2 Si": 4, "P to 3 Mo and 1 Si": 4, "P to 1 Si": 3, "P to 3 Mo and 2 Si": 3, "P to 1 Mo and 1 Si": 2, "P to 2 Mo and 1 Si": 1, "P to 1 Mo and 2 Si": 1}, "bonds_to_the_slab_Å": {"P–Mo": "2.38 to 2.96", "P–Si": "2.30 to 2.87"}, "to_the_nearest_other_copy_Å": "2.14 to 2.53", "contacts_of_bonding_length_between_copies": {"P–P": 16}, "mean_bader_charge_e": -0.41, "work_function_eV": 4.92, "largest_move_of_a_slab_atom_Å": 0.3, "the_last_copy_is_bonded": "P to 1 Mo and 2 Si", "the_last_copy's_wavenumbers_cm-1": "189 257 352", "structure_Å": "P 8.14 9.08 1.47; P -0.60 7.59 2.06; P -1.93 5.80 2.46; P 0.69 9.75 0.78; P 3.18 0.22 0.79; P 7.35 5.83 0.76; P 0.57 1.25 0.91; P 6.20 10.35 1.57; P -0.57 4.22 1.75; P 8.71 3.92 0.71; P 1.49 7.00 2.56; P 3.29 8.76 0.75; P 4.60 6.87 0.79; P 10.88 2.08 2.23; P 5.86 2.26 1.52; P 7.84 0.68 1.49; P 3.86 3.63 1.46; P 1.47 4.83 1.89"}}, {"copies": 20, "per_nm²": 14.8, "each_further_copy_eV": {"rev-vdW-DF2": 0.47, "r²SCAN+rVV10": 0.68, "optB88-vdW": 0.53, "RPBE": 0.95, "range": "0.48 eV, 73% of their mean size (0.21 eV without RPBE)", "signs": "agree"}, "mean_of_all_copies_eV": {"rev-vdW-DF2": -0.55, "r²SCAN+rVV10": -0.47, "optB88-vdW": -0.43, "RPBE": -0.11}, "in_rev-vdW-DF2": {"copies_by_their_bonds": {"P to 1 Mo and 1 Si": 10, "P to 3 Mo and 2 Si": 3, "P to 3 Mo and 1 Si": 3, "P to 2 Mo and 1 Si": 2, "P to 1 Si": 1, "P to 2 Mo and 2 Si": 1}, "bonds_to_the_slab_Å": {"P–Mo": "2.42 to 2.75", "P–Si": "2.23 to 2.85"}, "to_the_nearest_other_copy_Å": "2.18 to 2.34", "contacts_of_bonding_length_between_copies": {"P–P": 24}, "mean_bader_charge_e": -0.37, "work_function_eV": 4.84, "largest_move_of_a_slab_atom_Å": 0.35, "the_last_copy_is_bonded": "P to 1 Mo and 1 Si", "the_last_copy's_wavenumbers_cm-1": "200 267 299", "structure_Å": "P 0.57 7.33 2.01; P 3.21 8.74 0.70; P -0.34 5.29 2.10; P 4.47 3.76 1.54; P 1.04 9.61 0.83; P 5.76 7.93 2.24; P 4.53 10.82 1.91; P -2.90 7.13 1.83; P -1.06 3.04 0.83; P 6.87 6.36 0.94; P 8.16 1.76 2.07; P 6.00 1.68 1.66; P 3.09 0.41 0.76; P 6.72 11.28 2.21; P 7.58 9.29 2.02; P 8.79 4.01 0.80; P 0.90 1.04 0.78; P 1.53 4.15 2.01; P -1.24 8.60 1.98; P 3.17 5.66 1.81"}}, {"copies": 24, "per_nm²": 17.7, "each_further_copy_eV": {"rev-vdW-DF2": 0.51, "r²SCAN+rVV10": 0.63, "optB88-vdW": 0.72, "RPBE": 0.99, "range": "0.48 eV, 67% of their mean size (0.21 eV without RPBE)", "signs": "agree"}, "mean_of_all_copies_eV": {"rev-vdW-DF2": -0.37, "r²SCAN+rVV10": -0.29, "optB88-vdW": -0.24, "RPBE": 0.07}, "in_rev-vdW-DF2": {"copies_by_their_bonds": {"P to 1 Mo and 1 Si": 16, "P to 3 Mo and 1 Si": 8}, "bonds_to_the_slab_Å": {"P–Mo": "2.44 to 2.66", "P–Si": "2.27 to 2.51"}, "to_the_nearest_other_copy_Å": "2.16 to 2.48", "contacts_of_bonding_length_between_copies": {"P–P": 48}, "mean_bader_charge_e": -0.33, "work_function_eV": 4.58, "largest_move_of_a_slab_atom_Å": 0.24, "the_last_copy_is_bonded": "P to 3 Mo and 1 Si", "the_last_copy's_wavenumbers_cm-1": "180 239 344", "structure_Å": "P 0.87 1.24 0.75; P 0.87 9.71 0.75; P 4.86 6.89 0.75; P 8.86 4.06 0.75; P 2.75 5.77 2.04; P 6.74 2.94 2.04; P 10.73 0.12 2.04; P -1.25 8.59 2.04; P 8.50 1.69 2.04; P -3.48 10.16 2.04; P 0.51 7.34 2.03; P 4.51 4.51 2.03; P -0.53 5.37 2.03; P 3.47 2.55 2.04; P 3.47 11.02 2.04; P 7.46 8.20 2.04; P 1.24 4.13 2.03; P 5.24 1.31 2.03; P 5.23 9.78 2.03; P 9.23 6.96 2.03; P 3.12 8.65 0.75; P 7.11 5.82 0.75; P -0.88 3.00 0.75; P 3.12 0.18 0.75"}}, {"copies": 25, "per_nm²": 18.5, "each_further_copy_eV": {"rev-vdW-DF2": 1.2, "r²SCAN+rVV10": 1.41, "optB88-vdW": 1.08, "RPBE": 1.48, "range": "0.40 eV, 31% of their mean size (0.33 eV without RPBE)", "signs": "agree"}, "mean_of_all_copies_eV": {"rev-vdW-DF2": -0.31, "r²SCAN+rVV10": -0.22, "optB88-vdW": -0.19, "RPBE": 0.13}, "in_rev-vdW-DF2": {"copies_by_their_bonds": {"P to 1 Si": 8, "P to 3 Mo and 2 Si": 6, "P to 2 Mo and 2 Si": 5, "P to 1 Mo and 1 Si": 3, "P to 1 Mo": 2, "P to 2 Mo and 1 Si": 1}, "bonds_to_the_slab_Å": {"P–Mo": "2.34 to 3.08", "P–Si": "2.30 to 2.79"}, "to_the_nearest_other_copy_Å": "2.14 to 2.38", "contacts_of_bonding_length_between_copies": {"P–P": 38}, "mean_bader_charge_e": -0.25, "work_function_eV": 4.68, "largest_move_of_a_slab_atom_Å": 0.46, "the_last_copy_is_bonded": "P to 1 Si", "the_last_copy's_wavenumbers_cm-1": "160 252 326", "structure_Å": "P 5.25 10.24 2.41; P 8.17 9.15 1.59; P 2.30 7.99 2.43; P 6.14 5.10 2.19; P 7.91 5.84 1.14; P 2.79 5.69 2.13; P 11.15 0.08 2.34; P 7.95 0.81 1.68; P -1.65 7.69 1.43; P 9.80 5.74 2.35; P 0.94 9.07 0.94; P -1.84 9.59 2.50; P 3.65 3.37 1.61; P 1.85 11.34 2.33; P 0.50 5.53 2.04; P 1.35 0.86 0.84; P 8.83 3.68 0.74; P 5.94 2.24 1.60; P 3.56 0.24 0.84; P 10.08 2.13 2.31; P 0.00 3.49 1.63; P 1.70 2.35 2.47; P 3.60 8.57 0.77; P 4.96 6.53 0.88; P 6.43 8.28 2.56"}}], "denser_layers": "With 26 copies PET-MAD's relaxations left no such layer: a copy rose out of contact with the slab (31 starts); one of the slab's atoms left its site (1 start). DFT didn't try that count. So the last row is where the search ended, and a real layer may saturate before or after it.", "lower_structures": ["In rev-vdW-DF2, with 24 in the cell, a start in which a copy rose out of contact with the slab ended 1.13 eV a cell lower, so that layer is at best metastable.", "In rev-vdW-DF2, with 25 in the cell, a start in which a copy rose out of contact with the slab ended 2.32 eV a cell lower, so that layer is at best metastable."], "whether_the_methods_agree_on_further_copies": {"margin_eV": 0.05, "on_each_member's_sign": {"agree": 8, "disagree": 1, "too_close_to_tell": 1}, "on_each_pair's_order": {"agree": 41, "disagree": 0, "too_close_to_tell": 4}}, "run_times": ["a search for a fragment's layers with the learned potential PET-MAD (100 atoms): 3,707 s on 16 vCPUs (AMD EPYC).", "anneals by molecular dynamics, and relaxations with a learned potential, and not DFT, 10 runs (73 to 97 atoms): 31 to 121 s each on one shared H100.", "relaxations with a learned potential, and not DFT, 10 runs (73 to 97 atoms): 1 to 3 s each on one shared H100.", "rev-vdW-DF2 relaxation of a slab in our DFT code, 40 runs (72 to 97 atoms): 31 to 447 s each on 16 vCPUs (AMD EPYC).", "rev-vdW-DF2 single point on a slab in our DFT code, with a search for lower electronic states, 12 runs (72 to 97 atoms): 19 to 477 s each on 16 vCPUs (AMD EPYC).", "r²SCAN+rVV10 single point on a slab in our DFT code, with a search for lower electronic states, 11 runs (72 to 97 atoms): 95 to 193 s each on 16 vCPUs (AMD EPYC).", "optB88-vdW single point on a slab in our DFT code, with a search for lower electronic states, 11 runs (72 to 97 atoms): 30 to 75 s each on 16 vCPUs (AMD EPYC).", "RPBE single point on a slab in our DFT code, with a search for lower electronic states, 11 runs (72 to 97 atoms): 38 to 55 s each on 16 vCPUs (AMD EPYC).", "rev-vdW-DF2 force constants of an adsorbate by finite differences in our DFT code, 10 runs (73 to 97 atoms): 79 to 141 s each on 16 vCPUs (AMD EPYC)."]}